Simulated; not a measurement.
{"material": "P6₃/mmc Ti₂AlN(0001) on R-3m Bi(0001)", "family": "joints between two conductors", "design": {"substrate": "Bi", "film": "Ti2AlN", "fit": 1}, "method": "One abrupt interface between two stoichiometric slabs in vacuum, at 0 K, with the film strained to the substrate. Indices are on the axes of each space group's standard setting. Each crystal was relaxed beforehand in r²SCAN+rVV10 in VASP. The learned potential PET-MAD ranked its faces and endings, and with D3 chose the arrangement, and but for magnetic metals and some other magnets set the film's thinning and inner displacements and each slab's far face, which DFT holds as they are. r²SCAN+rVV10 in our DFT code (PAW, 480 eV, dipole correction) relaxed up to 6 Å on each side of the interface, and the same atoms of each slab alone, for up to three pairs of endings. The values are those of the pair with the highest work of separation less the cost of its two cuts, which is the potential's less what the bare slabs gain in DFT.", "check_against_measurements": {"summary": "The works were compared with published values for 30 pairs. The 6 pairs of solid elements, whose values rest on estimated surface energies, were 0.27 J/m² off (root mean square), but the 24 of a metal on a carbide, nitride or boride, mostly measured as liquid drops and then raised by 28% (the median by which the solid metals' calculated surface energies exceed their liquids' measured surface tensions), were 1.3 J/m² too high on average, and their differences hardly beat predicting none (1.15 against 1.26 J/m²). The work functions of 41 faces, nearly all of elements, were 0.31 eV off, and 0.11 eV too low on average. Works between other compounds, and the distance, are unchecked. About a fifth of the library was added after this comparison: most of its magnets, ordered alloys and semimetals, every crystal of over 24 atoms, and those with Pr, Nd or a noble gas.", "properties": {"work of separation": {"bar": "missed, with an error in a change of 1.18 J/m², against a bar of 0.45 and 1.44 for predicting no change", "least_change_taken_as_resolved": "1.45 J/m²"}, "contact potential": {"bar": "missed, with an error in a change of 0.41 eV, against a bar of 0.30 and 0.82 for predicting no change", "least_change_taken_as_resolved": "0.45 eV"}}}, "warnings": ["Nothing tests how far the two crystals would react in time, or whether this interface could be grown. Other faces, endings or oxygen contents can give very different values."], "caution": "Some of these results are doubtful; see the notes after them.", "substrate": {"formula": "Bi", "space_group": "R-3m", "lattice_lengths_A": [4.524, 4.524, 12.052], "face": "(0001)", "cells_in_the_ending": 1, "outer_planes_before_relaxing": "Bi, Bi at 1.6 Å", "bare_work_function_eV": 4.11}, "film": {"formula": "Ti2AlN", "space_group": "P6_3/mmc", "lattice_lengths_A": [2.975, 2.975, 13.605], "face": "(0001)", "cells_in_the_ending": 1, "outer_planes_before_relaxing": "Ti, N at 1.2 Å, Ti at 2.3 Å", "on_the_relaxed_bare_face": "each element's outermost atom lies at a depth of 0.0 Å for Ti, 1.1 Å for N and 4.6 Å for Al", "note": "The lattice lengths are the unstrained crystal's, and the bare levels the strained film's.", "bare_work_function_eV": 4.86}, "fit": "7 cells of Ti₂AlN(0001) on 3 of Bi(0001), with [5-4-10] along [10-10], in 53.2 Å² and 74 atoms; the film is strained by −0.5% and −0.5% in the plane and +0.3% along its normal", "values": {"work_of_separation_J_per_m2": 1.72, "shortest_distance_across_A": 2.73, "contact_potential_eV": 0.75}, "standard_errors": {}, "definitions": {"work_of_separation_J_per_m2": "The energy to part the interface into two relaxed slabs, with the film still strained.", "shortest_distance_across_A": "The shortest distance between an atom of the substrate and one of the film.", "contact_potential_eV": "The film's work function less the substrate's, on the bare faces that join."}, "search": ["the learned potential PET-MAD, with D3's dispersion, relaxed 32 placings of 2 pairs of endings, and has a work of separation of 2.11 J/m² for this one", "Bi ends, before relaxing and in one cell of its face, in Bi, Bi at 1.6 Å", "Ti₂AlN ends, before relaxing and in one cell of its face, in Ti, N at 1.2 Å, Ti at 2.3 Å"], "other_endings": ["in the same DFT with Ti₂AlN ending in Al, Ti at 2.2 Å, which ranks 0.94 J/m² behind: contact potential −0.07 eV and work of separation 0.79 J/m², with a bare work function of 4.04 eV for Ti₂AlN and Al–Bi nearest across (its joined cell's furthest atom, of Bi, moved 0.28 Å)"], "bonding": "shortest distance across 2.73 Å (Ti–Bi, the film's atom first); contacts within 1.17 times their covalent radii and 0.7 Å of both atoms' shortest: Ti–Bi 13.2 per nm² at 2.73–3.42 Å", "structure": {"cell_A": [[0.0, 7.835, 0.0], [-6.786, -3.918, 0.0], [0.0, 0.0, 38.4]], "symbols": "Bi Bi Bi Bi Bi Bi Bi Bi Bi Bi Bi Bi Bi Bi Bi Bi Bi Bi Al Ti N Ti Al Ti N Ti Al Ti N Ti Al Ti N Ti Al Ti N Ti Al Ti N Ti Al Ti N Ti Al Ti N Ti Al Ti N Ti Al Ti N Ti Al Ti N Ti Al Ti N Ti Al Ti N Ti Al Ti N Ti", "substrate_atoms": 18, "positions_from_the_learned_potential_A": [[-4.53, 2.62, 7.5], [-2.27, 3.92, 9.1], [-2.26, 1.3, 11.65], [-4.54, 2.62, 13.33], [-0.01, 0.02, 15.45], [-2.31, 1.41, 17.18], [-0.01, 2.62, 7.5], [-4.53, 0.01, 9.1], [-4.53, -2.61, 11.65], [-0.01, 2.6, 13.34], [-2.25, 3.91, 15.45], [-4.63, -2.62, 17.17], [-2.27, -1.3, 7.5], [-0.01, 0.01, 9.1], [-0.0, 5.22, 11.65], [-2.26, 6.53, 13.23], [-4.54, -0.01, 15.39], [-6.67, 1.23, 17.16], [-3.8, -0.84, 30.9], [-2.51, 0.28, 28.67], [-4.13, 0.84, 27.49], [-3.8, -0.83, 26.33], [-2.51, 0.28, 24.12], [-3.82, -0.83, 21.91], [-4.13, 0.85, 20.73], [-2.51, 0.25, 19.65], [-0.9, -0.28, 30.9], [-6.39, -3.07, 28.67], [-1.22, 1.4, 27.49], [-0.89, -0.27, 26.33], [-6.39, -3.07, 24.12], [-0.88, -0.26, 21.91], [-1.23, 1.42, 20.74], [-6.41, -3.07, 19.53], [-1.86, 4.76, 30.9], [-0.57, 5.88, 28.67], [-2.19, 6.44, 27.49], [-1.86, 4.76, 26.33], [-0.57, 5.88, 24.12], [-1.86, 4.74, 21.91], [-2.19, 6.44, 20.83], [-0.6, 5.9, 19.66], [-4.77, 4.2, 30.9], [-3.48, 5.32, 28.67], [-5.1, -1.95, 27.49], [-4.77, 4.2, 26.33], [-3.48, 5.32, 24.12], [-4.78, 4.19, 21.88], [-5.1, -1.97, 20.74], [-3.46, 5.33, 19.65], [-5.74, 1.4, 30.9], [-4.45, 2.52, 28.67], [-6.07, 3.08, 27.49], [-5.74, 1.4, 26.33], [-4.45, 2.52, 24.12], [-5.73, 1.4, 21.89], [-6.06, 3.09, 20.73], [-4.45, 2.52, 19.55], [-6.71, -1.4, 30.9], [-5.42, -0.28, 28.67], [-0.25, 4.2, 27.49], [-6.71, -1.39, 26.33], [-5.42, -0.28, 24.12], [-6.71, -1.4, 21.88], [-0.23, 4.21, 20.74], [-5.41, -0.29, 19.53], [-2.83, 1.96, 30.9], [-1.54, 3.08, 28.67], [-3.16, 3.64, 27.49], [-2.83, 1.96, 26.33], [-1.54, 3.08, 24.12], [-2.84, 1.98, 21.89], [-3.15, 3.64, 20.73], [-1.52, 3.11, 19.54]], "relaxed_positions_A": [[-4.53, 2.62, 7.5], [-2.27, 3.92, 9.1], [-2.26, 1.3, 11.65], [-4.53, 2.62, 13.3], [0.05, 0.02, 15.47], [-2.25, 1.31, 17.2], [-0.01, 2.62, 7.5], [-4.53, 0.01, 9.1], [-4.53, -2.61, 11.65], [-0.02, 2.61, 13.34], [-2.27, 3.85, 15.54], [-4.6, -2.57, 17.2], [-2.27, -1.3, 7.5], [-0.01, 0.01, 9.1], [-0.0, 5.22, 11.65], [-2.26, 6.53, 13.23], [-4.58, 0.02, 15.45], [-6.73, 1.25, 17.19], [-3.8, -0.83, 31.02], [-2.5, 0.29, 28.79], [-4.12, 0.85, 27.62], [-3.79, -0.83, 26.45], [-2.5, 0.29, 24.24], [-3.81, -0.83, 22.0], [-4.13, 0.85, 20.81], [-2.5, 0.27, 19.74], [-0.89, -0.27, 31.02], [-6.38, -3.07, 28.79], [-1.21, 1.41, 27.62], [-0.89, -0.27, 26.45], [-6.38, -3.07, 24.24], [-0.87, -0.26, 22.0], [-1.21, 1.42, 20.81], [-6.39, -3.07, 19.62], [-1.86, 4.76, 31.02], [-0.56, 5.88, 28.79], [-2.18, 6.44, 27.62], [-1.86, 4.76, 26.45], [-0.56, 5.88, 24.24], [-1.85, 4.75, 22.0], [-2.18, 6.44, 20.87], [-0.57, 5.89, 19.74], [-4.76, 4.2, 31.02], [-3.47, 5.32, 28.79], [-5.09, -1.95, 27.62], [-4.76, 4.21, 26.45], [-3.47, 5.32, 24.24], [-4.77, 4.21, 21.99], [-5.09, -1.96, 20.81], [-3.45, 5.33, 19.72], [-5.73, 1.4, 31.02], [-4.44, 2.52, 28.79], [-6.06, 3.09, 27.62], [-5.73, 1.41, 26.45], [-4.44, 2.53, 24.24], [-5.72, 1.4, 21.99], [-6.04, 3.09, 20.82], [-4.44, 2.53, 19.67], [-6.7, -1.39, 31.02], [-5.41, -0.27, 28.79], [-0.24, 4.21, 27.62], [-6.7, -1.39, 26.45], [-5.41, -0.27, 24.24], [-6.7, -1.39, 21.97], [-0.23, 4.2, 20.81], [-5.4, -0.29, 19.61], [-2.83, 1.96, 31.02], [-1.53, 3.08, 28.79], [-3.15, 3.65, 27.62], [-2.82, 1.97, 26.45], [-1.53, 3.08, 24.24], [-2.82, 1.97, 21.99], [-3.14, 3.63, 20.81], [-1.52, 3.1, 19.62]], "largest_force_eV_per_A": 0.035}, "notes_on_the_results": {"warnings": ["Bi has few states at its Fermi level, which its faces, strain or doping can therefore move, and it's calculated without spin–orbit coupling."]}, "run_times": ["structure search with the learned potential PET-MAD and D3 (74 atoms): 124 s on 16 vCPUs (AMD EPYC).", "r²SCAN+rVV10 relaxation of a slab in our DFT code, 5 runs (18 to 74 atoms): 36 to 384 s each on 16 vCPUs (AMD EPYC).", "r²SCAN+rVV10 single point of a slab in our DFT code, 2 runs (74 atoms): 178 to 216 s each on 60 vCPUs (AMD EPYC).", "r²SCAN+rVV10 single point of a slab in our DFT code, 3 runs (18 to 56 atoms): 48 to 190 s each on 16 vCPUs (AMD EPYC)."]}